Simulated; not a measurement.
{"formula": "RbBeScSe3", "space_group": "Cmcm", "property": "orbital make-up of the electronic states", "method": {"name": "r²SCAN+rVV10, with Löwdin's projections of the states", "program": "our DFT code", "known_error": "In our tests on 61 crystals, our DFT code and VASP agreed within 0.05 eV on a centre and 1 point on a share nine times in ten, but another choice of orbitals often changes a share by 10 to 60% of itself, and typically moves a centre by 0.1 eV, or by 0.3 for an early metal's d and 0.7 for a metal's p."}, "notes": ["Our DFT code projects the states on free atoms' orbitals, made orthogonal by Löwdin's method, and our own script averages over energy, so counts and shares are approximate.", "A shell's centre is the mean energy of the middle 80% of its filled states, over all its element's atoms, and its marks are the means around their 10% and 90% points. Its count includes its share of the bonds, so a formally empty shell has one too.", "Energies are from the valence-band top, and states are counted down to −17 eV. A shell may have gaps between its marks, so its centre is a mean and needn't be a level. Weight in a distant band can pull a mark far out, and the centre too.", "The shares of the highest filled and the lowest empty state are means over any states that are degenerate with them. Those within 0.3 eV can differ, since a flatter band nearby can outweigh that state.", "The rest of the states lies in shells that aren't named, such as most elements' outer s, or in no orbital, as between the atoms. Most metals' empty p shells aren't projected on, so their neighbours' counts and shares take in part of that weight.", "The d shell of Sc is wide enough to take in part of the neighbours' states, so its weight in the filled states can be too high.", "These states are calculated without spin–orbit coupling, which would split Rb 4p and Se 4p.", "The remaining notes are on the crystal's structure and ground state.", "The gap in r²SCAN+rVV10 is typically 20 to 30% too narrow, by our tests."], "values": {"filled_shells": {"Rb 4p": {"electrons_per_atom": 6.0, "centre_eV": -10.74, "lower_mark_eV": -11.0, "upper_mark_eV": -10.6}, "Sc 3d": {"electrons_per_atom": 1.6, "centre_eV": null, "lower_mark_eV": null, "upper_mark_eV": -1.3}, "Se 4p": {"electrons_per_atom": 4.7, "centre_eV": -2.23, "lower_mark_eV": -4.1, "upper_mark_eV": -0.8}}, "shares_within_0.3_eV_of_the_valence_band_top_percent": {"Se 4p": 96, "Sc 3d": 3, "the rest": 2}, "shares_within_0.3_eV_of_the_conduction_band_bottom_percent": {"Sc 3d": 85, "Se 4p": 6, "the rest": 9}, "shares_of_the_highest_filled_state_percent": {"Se 4p": 99, "the rest": 1}, "shares_of_the_lowest_empty_state_percent": {"Sc 3d": 78, "Se 4p": 5, "the rest": 16}}, "structure": {"cell": {"a": 3.849, "b": 15.034, "c": 10.27}, "sites": [["Rb", "4c", 0, 0.26, 0.25], ["Be", "4c", 0, 0.5389, 0.25], ["Sc", "4a", 0, 0, 0], ["Se", "4c", 0, 0.9475, 0.25], ["Se", "8f", 0, 0.3829, 0.5662]], "relaxed_in": "r²SCAN+rVV10", "starting_structure": "a calculated one from the Open Quantum Materials Database"}, "ground_state": {"method": "r²SCAN+rVV10", "program": "our DFT code", "energy_above_hull_meV_per_atom": 0, "magnetic_order": "none"}, "notes_on_the_results": {"notes": ["Part of Sc 3d lies far down, among the s bands, which pull its lower mark down to −8.5 eV, and can pull its centre too, which comes out at −2.51 eV, so neither is given as a value.", "The highest energy at which Rb 4p holds most of the states is −10.57 eV, and the next band begins 5.30 eV above that."]}, "run_times": {"this_property": ["Our DFT code, r²SCAN+rVV10 single point with density of states (12 atoms, 147 k-points, 1,350-point k-mesh for the density of states): 24 s on 16 vCPUs (AMD EPYC)."]}}